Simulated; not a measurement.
{"formula": "BaSrMg6", "space_group": "Amm2", "property": "plasma frequency and Fermi velocity", "method": {"name": "r²SCAN", "program": "The DFT code and BoltzTraP2 26.3.1", "known_error": "In our tests on 28 metals, its plasma frequencies missed the measured ones by 13% in the median and were mostly too high, most of all in the magnets Fe and FeSn, at 1.7 and 2.6 times the measured."}, "notes": ["BoltzTraP2 interpolated the bands from 2529 irreducible k-points. The sums over the Fermi surface are at 300 K, without spin–orbit coupling. The plasma frequency is Drude's, unscreened. All electrons are taken to have one mean free path λ, which isn't calculated. Correlations that make electrons heavier are left out."], "caution": "The crystal's structure or ground state is in some doubt; see the notes after the results.", "structure": {"cell": {"a": 5.299, "b": 7.768, "c": 12.461}, "sites": [["Ba", "2a", 0, 0, 0], ["Sr", "2b", 0.5, 0, 0.3015], ["Mg", "2a", 0, 0, 0.498], ["Mg", "2b", 0.5, 0, 0.8], ["Mg", "4d", 0, 0.1994, 0.7284], ["Mg", "4e", 0.5, 0.1997, 0.5716]], "relaxed_in": "r²SCAN", "starting_structure": "a calculated one from the Alexandria database"}, "values": {"plasma_frequency_eV": 3.32, "rms_fermi_velocity_1e5_m_per_s": 4.24, "resistivity_times_mean_free_path_1e-16_ohm_m2": 20.7, "lowest_plasma_frequency_eV": 3.23, "highest_plasma_frequency_eV": 3.47, "resistivity_times_mean_free_path_along_best_axis_1e-16_ohm_m2": 18.9, "resistivity_times_mean_free_path_along_worst_axis_1e-16_ohm_m2": 21.8}, "ground_state": {"method": "r²SCAN", "program": "dft", "energy_above_hull_meV_per_atom": 110, "magnetic_order": "none"}, "notes_on_the_results": {"notes": ["The plasma frequency is 3.47 eV along a, 3.26 along c and 3.23 along b, with a root mean square of 3.32. On their own k-mesh, these sums have 0.75 states per eV and atom at the Fermi level.", "The resistivity times λ is 18.9 × 10⁻¹⁶ Ω m² along a, 21.7 along b and 21.8 along c, with a harmonic mean of 20.7.", "The remaining notes are on the crystal's structure and ground state.", "Learned potentials relaxed some other structures of this formula and put them higher, and DFT didn't calculate them, so one may still be lower."]}, "run_times": {"this_property": ["r²SCAN single point with band energies (8 atoms, 192 k-points, bands at 60 k-points): 36 s on 4 vCPUs (Intel Xeon).", "r²SCAN single point with band energies, 8 runs (8 atoms, 192 k-points): from 14 s (bands at 150 k-points) to 75 s (bands at 2,529 k-points) on 16 vCPUs, summing to 4.6 min.", "BoltzTraP2, band interpolation and Boltzmann transport, 5 runs (8 atoms, 7 bands): from 3 s (60 irreducible k-points) to 37 s (2,529 irreducible k-points) on 4 vCPUs (AMD EPYC), summing to 56 s.", "Together these used 80 vCPU-minutes."]}}